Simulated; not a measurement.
{"formula": "SnGeS3", "space_group": "P2_1/c", "property": "an insulator's band gap by Slater's half-occupation idea, a semilocal stand-in for GW", "method": {"name": "the DFT-1/2 method, starting from the crystal as relaxed in r²SCAN+rVV10", "program": "VASP 6.6.1; Quantum ESPRESSO 7.5 for the free atoms' tabulated potentials", "run_in": "PBEsol-1/2", "in_general": "Ferreira, Marques and Teles's method (2008) adds to PBEsol the change in an atom's potential on losing half an electron, cut off to give the widest gap. It is self-consistent, without spin–orbit coupling. Against Tran and Blaha's measured gaps (2017), ours average 0.3 eV too wide for 32 semiconductors (at worst 1.0), and too narrow for five wide-gap oxides (0.5), seven wide-gap halides (1.0), and copper(I) oxide and halides (0.9). Quantum ESPRESSO's atomic code gives that change in the potential, and VASP the levels. Our own scripts trim the change, add it to the PAW data, choose the shells and radii, and find the band edges.", "caveats": ["Its base functional and its rule for d shells were kept here partly because the alternatives overshot measured gaps further, and this crystal may have been among those compared."]}, "caution": "Some of these results are doubtful; see the notes after them.", "values": {"band_gap_in_PBEsol-1/2_in_eV": 2.29, "excess_of_the_least_direct_gap_over_the_band_gap_in_PBEsol-1/2_in_eV": 0.09}, "structure": {"cell": {"a": 7.312, "b": 10.14, "c": 6.849, "beta": 105.2}, "sites": [["Sn", "4e", 0.1234, 0.0802, 0.2743], ["Ge", "4e", 0.3177, 0.7093, 0.4966], ["S", "4e", 0.0529, 0.6769, 0.9196], ["S", "4e", 0.2225, 0.5054, 0.415], ["S", "4e", 0.4907, 0.2159, 0.6873]], "relaxed_in": "r²SCAN+rVV10", "starting_structure": "a measured one from the Crystallography Open Database"}, "notes_on_the_results": {"notes": ["Band gap in PBEsol-1/2, by VASP, on the structure that r²SCAN+rVV10 gave: 2.29 eV, indirect, from the zone-boundary point k = (0.5, 0, 0) to a point near k = (0.11, 0, 0.02). The least direct gap is 2.38 eV, at the zone-boundary point k = (0.5, 0, 0). Here k is in the reciprocal axes of the conventional cell.", "In plain PBEsol, the valence top's projection on the atoms' orbitals is 60% S p and 28% Sn s. Half an electron was taken from each of S 3p and Sn 5s.", "The radii were scanned on a coarser k-mesh, where plain PBEsol gives a gap of 1.33 eV. Each shell was scanned with the other kept shells corrected. With S 3p's potential cut off at 1.34, 1.57 and 1.84 Å, the gap is 1.96, 2.15 and 2.10 eV, against 1.35 without it, so 1.65 Å was taken, at the peak of a curve through those. With Sn 5s's potential cut off at 2.23, 2.61 and 3.05 Å, the gap is 2.18, 2.22 and 2.31 eV, against 1.61 without it, so 3.05 Å was taken, though that is the largest radius that was tried.", "With the correction, the projection is 60% S p and 31% Sn s at the valence top, and 30% S p, 26% Ge s and 23% Sn p at the conduction bottom. The tin and lead chalcogenides that we tested have such a top too, and their gaps came out too wide by about 0.6 eV or more, partly for want of spin–orbit coupling.", "Band gap in r²SCAN+rVV10 itself, by our DFT code in the ground state: 1.64 eV, indirect, from the zone-boundary point k = (0.5, 0, 0) to Γ."], "on_the_method": {"caveats": ["With the correction, the projection is 60% S p and 31% Sn s at the valence top, and 30% S p, 26% Ge s and 23% Sn p at the conduction bottom. The tin and lead chalcogenides that we tested have such a top too, and their gaps came out too wide by about 0.6 eV or more, partly for want of spin–orbit coupling."]}}, "run_times": {"this_calculation": ["VASP, PBEsol-1/2 ground state and band-edge search, with the coarser runs that choose the correction (20 atoms, 20 k-points): 24 min on 16 vCPUs (AMD EPYC)."]}}